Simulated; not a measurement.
{"formula": "Sm4Si2O7Se3", "space_group": "I4_1/amd", "property": "effective masses", "method": {"name": "r²SCAN without spin–orbit coupling or phonons, as the bare bands' conductivity masses, averaged over each edge's carriers at 300 K", "program": "Our DFT code and BoltzTraP2 26.3.1", "known_error": "We have no test with 4f electrons in the core, and in our tests against HSE06 with spin–orbit coupling, r²SCAN's mean masses were 8% off for the electrons of 12 semiconductors and 13% off for the holes of nine, which were mostly too light."}, "notes": ["A carrier's mass is the harmonic mean over directions.", "The distance to the next band is the least at one k-point, among the states within 0.1 eV of the edge.", "Real 4f levels, which are left out, can lie within the gap, and then take the place of a band edge.", "Coordinates of k are in the reciprocal axes of the conventional cell.", "The remaining notes are on the crystal's structure and ground state.", "Sm is calculated as trivalent, with its 4f electrons held in the core, so their moment and levels are left out. Its PAW file is pslibrary's, regenerated with an added f projector that was set by agreement with VASP.", "Sm's empty 4f level may really lie below the conduction band, and narrow the gap.", "The gap in r²SCAN is usually too narrow, unless a real 4f level lies inside it."], "values": {"electron_mass_mₑ": 2.0, "electron_masses_by_direction_mₑ": {"in the ab plane": 3.7, "along c": 1.0}, "electron_density_of_states_mass_mₑ": 4.2, "effective_density_of_conduction_states_at_300_K_per_cm3": 2.1e+20, "conduction_bottom_at": "near k = (0.22, 0.22, 0)", "distance_to_the_next_conduction_band_eV": 0.0, "hole_mass_mₑ": 1.0, "hole_masses_by_direction_mₑ": {"in the ab plane": 1.2, "along c": 0.84}, "hole_density_of_states_mass_mₑ": 0.95, "effective_density_of_valence_states_at_300_K_per_cm3": 2.3e+19, "valence_top_at": "Γ", "distance_to_the_next_valence_band_eV": 0.18}, "structure": {"origin_choice": 2, "cell": {"a": 11.998, "c": 14.253}, "sites": [["Sm", "16g", 0.1724, 0.4224, 0.875], ["Sm", "16h", 0, 0.0101, 0.3334], ["Si", "16h", 0, 0.1255, 0.0935], ["O", "8e", 0, 0.25, 0.1407], ["O", "16h", 0, 0.0218, 0.1693], ["O", "32i", 0.1192, 0.1092, 0.0406], ["Se", "4a", 0, 0.75, 0.125], ["Se", "4b", 0, 0.25, 0.375], ["Se", "16f", 0.3541, 0, 0]], "relaxed_in": "r²SCAN", "starting_structure": "a calculated one from the Materials Project"}, "ground_state": {"method": "r²SCAN", "program": "our DFT code", "energy_above_hull_meV_per_atom": 0, "magnetic_order_without_4f_moments": "none"}, "notes_on_the_results": {"notes": ["The conduction band comes within 0.02 eV of its bottom at Γ too."]}, "run_times": {"this_property": ["Our DFT code, r²SCAN single point with band energies, 5 runs (64 atoms, 2×2×2 k-mesh): from 21 s (bands at 12 k-points) to 5.1 min (bands at 320 k-points) on 16 vCPUs, summing to 15 min.", "Our DFT code, r²SCAN single point with band energies (64 atoms, 2×2×2 k-mesh, bands at 1 k-point): 25 s on 4 vCPUs (AMD EPYC).", "BoltzTraP2, band interpolation and Boltzmann transport (64 atoms, 10 bands, 208 irreducible k-points): 3 s on 4 vCPUs (AMD EPYC).", "Together these used 4.0 vCPU-hours."]}}